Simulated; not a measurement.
{"material": "amorphous N₅₅Si₄₅ at 3.076 g/cm³", "nominal_atomic_percent": {"N": 55.0, "Si": 45.0}, "how_its_cells_were_made": "Learned potentials (NEPs) cooled 6 melts of about 100 atoms (starting temperature 4700 to 5300 K) at 8.7 to 37 K/ps, at the stated density. Of several coolings of each, the amorphous one of lowest energy was annealed by the learned potential PET-MAD. The amorphous ones were 6 from NEP89. VASP, in r²SCAN+rVV10 without spin, then relaxed each glass's atoms at 0 K. Springs hindered gas molecules from forming while it was hot. The density is an input. So fast a quench leaves far more dangling bonds than a real film has, and the composition may really crystallise or unmix.", "cell": "Number 1 of 6. One cell's values scatter about the glass's.", "atoms_in_the_cell": {"N": 54, "Si": 44}, "structure": {"method": "A learned potential's quench, last relaxed in r²SCAN+rVV10 by our DFT code.", "cubic_cell_side_angstrom": 10.245, "positions_angstrom": {"N": [[8.57, 2.78, 0.72], [7.18, 3.66, 8.98], [6.49, 4.64, 1.33], [0.9, 2.13, 0.22], [2.66, 0.92, 2.16], [4.52, 5.01, 9.73], [0.05, 4.7, 0.09], [2.84, 6.14, 7.7], [4.01, 7.01, 5.32], [4.41, 7.83, 9.54], [6.4, 5.53, 4.15], [6.21, 1.93, 1.93], [1.29, 4.8, 5.83], [1.29, 10.21, 4.37], [0.67, 6.64, 2.14], [1.57, 3.84, 2.74], [0.39, 9.0, 8.35], [5.14, 10.14, 3.47], [5.19, 1.97, 7.5], [7.81, 0.78, 4.01], [2.6, 3.12, 7.99], [9.34, 5.9, 4.38], [3.09, 8.39, 2.75], [4.71, 9.9, 0.93], [1.21, 7.52, 5.57], [9.34, 6.72, 7.12], [2.24, 6.57, 0.27], [5.4, 7.21, 2.01], [4.29, 4.43, 5.99], [6.05, 9.72, 5.95], [8.12, 6.57, 1.97], [1.08, 1.0, 6.97], [9.66, 7.51, 10.2], [7.48, 6.05, 9.29], [2.99, 8.9, 7.25], [8.12, 3.44, 3.4], [9.1, 0.08, 10.18], [1.16, 9.67, 0.95], [4.22, 2.21, 10.16], [2.29, 0.77, 9.0], [5.52, 2.14, 4.8], [9.59, 8.6, 3.43], [7.03, 8.56, 0.34], [3.34, 5.93, 2.97], [6.62, 0.93, 9.57], [9.79, 2.99, 8.17], [7.78, 8.9, 8.06], [6.43, 6.71, 6.72], [10.0, 1.27, 2.5], [9.26, 9.23, 5.81], [7.61, 1.76, 6.91], [10.06, 2.49, 5.08], [2.46, 2.54, 5.0], [8.13, 4.45, 6.28]], "Si": [[7.6, 9.79, 9.55], [6.06, 1.23, 6.18], [8.96, 3.74, 9.57], [3.39, 4.23, 2.76], [4.12, 3.18, 4.77], [3.79, 1.76, 8.49], [8.2, 9.33, 4.37], [0.03, 9.09, 10.04], [5.29, 5.88, 5.62], [3.5, 6.4, 9.32], [2.13, 0.82, 0.49], [6.53, 6.02, 2.42], [5.89, 8.87, 4.37], [1.23, 3.69, 4.47], [9.48, 6.93, 2.97], [6.17, 1.24, 3.48], [4.28, 7.34, 3.55], [1.14, 2.2, 8.33], [7.97, 4.82, 4.56], [7.34, 3.25, 1.83], [9.29, 8.48, 7.35], [8.04, 7.17, 0.31], [5.36, 8.29, 0.67], [0.38, 8.83, 4.84], [2.77, 4.55, 6.94], [5.46, 1.16, 0.56], [6.28, 4.88, 9.85], [3.67, 3.8, 0.48], [1.71, 9.88, 7.79], [1.3, 1.35, 5.37], [7.83, 5.92, 7.43], [4.41, 9.18, 8.34], [9.01, 1.97, 3.73], [2.34, 6.96, 2.02], [0.53, 6.31, 0.44], [9.6, 1.45, 0.84], [3.83, 9.91, 2.4], [2.78, 7.39, 6.42], [6.27, 8.51, 7.22], [0.14, 6.15, 5.8], [6.68, 2.15, 8.35], [1.3, 3.73, 0.94], [1.1, 0.17, 2.63], [8.87, 2.9, 6.67]]}}, "density": {"method": "It's an input.", "g_per_cm3": 3.08}, "pressure": {"method": "The static pressure at that density, in r²SCAN+rVV10 by our DFT code.", "known_error": "It was within 1.5 GPa of VASP's in 19 films. It depends on the quench, and isn't a prediction of a deposited film's stress.", "gpa": -3.4}, "thermal_conductivity": {"method": "Calculated by the harmonic theory of Allen and Feldman, in r²SCAN+rVV10 without spin, by our plane-wave PAW DFT code. That relaxed the cell's atoms again at its volume, to 0.003 eV/Å, and found its force constants by perturbation theory, at 500 eV and the k-point (¼, ¼, ¼). They were interpolated to 4×4×4 wavevectors, with the long-ranged forces of the Born charges. A mode's diffusivity sums its couplings to the others by the heat flux, and we gave that sum's delta function a Gaussian's standard deviation of 1.8 meV, which is four spacings of the lower half of the modes. The modes have Bose–Einstein statistics, and the structure is frozen at every temperature. Anharmonicity, the long free paths of sound waves, any electrons' heat and a film's interfaces are left out.", "known_error": "It failed its check, and can read far too low. For 17 films of silicon nitride, silicon and carbon at room temperature, it gave a median 0.7 of the measured value, and 0.4 to 1.0 for eight in ten. It told them apart no better than one constant does. Hydrogenated silicon came out at a third of the measured value, and a bulk diamond-like carbon at under a tenth. Three carbon films read 0.8 to 1.5 at room temperature, and 0.4 to 0.9 at 100 K.", "cautions": ["Some of these results are doubtful; see the notes after them."], "at_300_k_w_per_m_k": 1.49, "along_x_y_and_z_at_300_k_w_per_m_k": [1.49, 1.47, 1.5], "by_temperature_w_per_m_k": {"100 K": 0.517, "150 K": 0.865, "200 K": 1.14, "250 K": 1.34, "300 K": 1.49, "400 K": 1.68, "500 K": 1.8, "600 K": 1.87}, "notes_on_the_results": {"cautions": ["In this cell, halving or doubling the Gaussian changes the value at 100 K by 18%."]}}, "dielectric_response": {"method": "Perturbation theory in r²SCAN+rVV10 by our DFT code, on a shifted 2×2×2 mesh, with the ions' part from the harmonic modes at Γ. One soft mode can dominate that part in a cell.", "known_error": "These weren't checked against measurements, and defect levels in a quenched cell's gap can inflate them. In 16 cells the electronic constant was a median 7% above that of a method in VASP, and the static one 11%.", "electronic_dielectric_constant": 4.77, "static_dielectric_constant": 10.7, "mean_born_charges_e": {"N": -2.6, "Si": 3.2}}, "run_times": ["r²SCAN+rVV10 relaxation, perturbation theory with a field and Allen–Feldman sums in our DFT code (98 atoms): 515 s on 16 vCPUs (AMD EPYC)."]}